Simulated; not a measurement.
{"formula": "Sr4BiI5", "space_group": "C2/m", "property": "point defect", "of": {"defect": "I vacancy", "site": ["I", "4i", 0.3278, 0, 0.6485]}, "method": {"name": "DD-RSH-CAM supercell at one k-point, with the atoms held where r²SCAN+rVV10 left them after a search in PBEsol, and corrected for its size", "program": "VASP 6.6.1, with our DFT code for the band gap and the permittivities, and pydefect 0.10.1 for the correction", "known_error": "Seven anion vacancies' levels were 0.2 eV from measured ones on average."}, "notes": ["Charges from +1 to −1 were calculated, in a supercell of 50 atoms whose images lie 12.5 Å apart. There, at one mean-value k-point, away from Γ, VASP relaxed nine defect structures with PBEsol, and then, with r²SCAN+rVV10, the best at each charge that the defect held. A relaxation stops, often at its first step in the second functional, once it is predicted to gain under 4 meV more in the first or 8 meV in the second, and that gain is counted. One that runs out of steps may have up to 50 meV left. The size correction (after Kumagai and Oba) uses a static permittivity of 6.2 to 8.0 by axis. Of three sites it is on the one that is lowest at a charge of +1, by 0.22 and 0.25 eV in PBEsol. Its other charges were started only there, and on another site its levels may differ.", "The remaining notes are on the crystal's structure and ground state.", "Without spin–orbit coupling, the gap in r²SCAN+rVV10 of a compound of Pb, Bi or Po can be far wider than the real one, as it is in PbTe and Bi₂Te₃.", "With spin–orbit coupling a gap in r²SCAN+rVV10 is usually too narrow, so it needn't be nearer the real one than the gap without."], "caution": "Some of these results are doubtful; see the notes after them.", "values": {"host_band_gap_eV": 2.7, "stable_charges": [1, 0, -1], "transition_levels": [{"charges": "+1/0", "above_valence_band_eV": 1.62, "below_conduction_band_eV": 1.08}, {"charges": "0/-1", "above_valence_band_eV": 2.67, "below_conduction_band_eV": 0.04}]}, "structure": {"cell": {"a": 20.584, "b": 4.78, "c": 9.294, "beta": 106.03}, "sites": [["Sr", "4i", 0.1651, 0, 0.1063], ["Sr", "4i", 0.4955, 0, 0.7559], ["Bi", "2a", 0, 0, 0], ["I", "2c", 0, 0, 0.5], ["I", "4i", 0.3322, 0, 0.1509], ["I", "4i", 0.3278, 0, 0.6485]], "relaxed_in": "r²SCAN+rVV10", "starting_structure": "a calculated one from the Open Quantum Materials Database"}, "ground_state": {"method": "r²SCAN+rVV10", "program": "our DFT code", "energy_above_hull_meV_per_atom": 7, "magnetic_order": "none"}, "repeats": [{"of": "the study of a defect in DD-RSH-CAM", "report": ["Our DFT code repeated one DD-RSH-CAM run for each charge that counts, on the structure that was picked from VASP's runs, with its own PAW files. Counting from the valence-band top, it has (+1/0) at 1.63 eV (1.62 eV); (0/−1) at 2.68 eV (2.67 eV). VASP's values are in brackets. The gap, the step from the supercell's k-point to the true valence-band top and the permittivity weren't repeated. Our DFT code's orbitals weren't examined, so VASP's runs decide which states count."], "run_times": {"this_calculation": ["Our DFT code, DD-RSH-CAM single point, 4 runs (1 k-point): from 13 min (49 atoms, charged cell) to 33 min (49 atoms, spin-polarised) on 16 vCPUs (Intel Xeon), summing to 85 min.", "pydefect, finite-size charge corrections, 2 runs: 2 to 3 s each on 4 vCPUs (Intel Xeon).", "Our DFT code, r²SCAN+rVV10 single point with band energies (10 atoms, 48 k-points, bands at 26 k-points): 10 s on 16 vCPUs (Intel Xeon).", "Together these used 23 vCPU-hours."]}}], "notes_on_the_results": {"notes": ["VASP then ran DD-RSH-CAM on three of the defect's structures and on the perfect cell, with the atoms held. Those are the states that were stable in r²SCAN or might become so, and the hybrid hasn't tested any other charge. The valence-band top is the perfect cell's highest level, moved by r²SCAN's step from its k-point to the true top, and the gap of 2.7 eV is DD-RSH-CAM's by our DFT code. These values leave out spin–orbit coupling, which narrows the ground state's gap by 0.28 eV. DD-RSH-CAM's share of exact exchange falls from 100% at short range to 24% at long range, which is the inverse of the crystal's electronic permittivity, and is half way between at 0.4 Å.", "As the Fermi level rises through the gap, the defect's charge goes from +1 to 0, then −1. (+1/0) lies 1.62 eV above the valence-band top and 1.08 eV below the conduction-band bottom. (0/−1) lies 2.67 eV above the valence-band top and 0.04 eV below the conduction-band bottom.", "Counting from the valence-band top, the study from r²SCAN+rVV10's energies, in HSE06's gap of 2.0 eV, has (+1/0) at 1.08 eV. That puts (+1/0) 0.91 eV below HSE06's conduction-band bottom.", "At a charge of +1, its 3 nearest Sr (at first 3.28 to 3.32 Å away) move about 0.3 Å outwards. At a charge of 0, with one unpaired electron and 63% of the atoms' spin on three Sr, its 3 nearest Sr (at first 3.28 to 3.32 Å away) move about 0.1 Å inwards. At a charge of −1, its 3 nearest Sr (at first 3.28 to 3.32 Å away) move about 0.25 Å inwards.", "The level (0/−1) lies so near the conduction-band bottom that the charge −1 may not be stable."]}, "run_times": {"this_property": ["Our DFT code, r²SCAN DFPT permittivity and Born charges with their ground state (10 atoms, 36 k-points, further k-points of its own for the field's response): 2.6 min on 16 vCPUs (Intel Xeon).", "Our DFT code, RPA@r²SCAN dielectric matrix at one q-point with its ground state (10 atoms, 3 k-points, 1,833 empty bands, 150 eV screening cutoff): 2.0 min on 16 vCPUs (Intel Xeon).", "Our DFT code, DD-RSH-CAM single point (10 atoms, 30 k-points): 3.1 min on 16 vCPUs (Intel Xeon).", "Our DFT code, DD-RSH-CAM's screened stand-in single point with band energies (10 atoms, 30 k-points, bands at 1 k-point): 4.3 min on 16 vCPUs (Intel Xeon).", "Our DFT code, r²SCAN single point, 2 runs (10 atoms): 7 s (24 k-points) and 32 s (96 k-points) on 4 vCPUs.", "Our DFT code, r²SCAN single point with band energies (10 atoms, 24 k-points, bands at 74 k-points): 14 s on 16 vCPUs (Intel Xeon).", "Our DFT code, r²SCAN single point with band energies, 2 runs (10 atoms): 13 s (48 k-points, bands at 4 k-points) and 30 s (24 k-points, bands at 37 k-points) on 4 vCPUs (Intel Xeon).", "Our DFT code, HSE06 single point with band energies (10 atoms, 30 k-points, bands at 2 k-points): 2.5 min on 16 vCPUs (Intel Xeon).", "Our DFT code, r²SCAN DFPT Γ-point phonons, permittivity and Born charges with their ground state (10 atoms, 36 k-points, further k-points of its own for the field's response): 2.2 min on 16 vCPUs (Intel Xeon).", "pydefect, finite-size charge corrections, 10 runs: 2 to 3 s each on 4 vCPUs, summing to 25 s.", "Its runs, timed or not, include those on the perfect crystal, and the semilocal search for the defect's structures."]}}